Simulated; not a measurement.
{"title": "Hydrogen transfer between ligands, on α-cristobalite SiO₂(101) with 4.9 single silanols per nm²: first V(NMe₂)₄ binds at O–H and loses NMe₂ as HNMe₂; and in this step one grafted NMe₂ takes a hydrogen from another and leaves as HNMe₂", "sort": "hydrogen transfer between ligands", "process": "Steps of this sort occur in a precursor's thermal decomposition, as in chemical vapour deposition. These molecules and this surface are one of many combinations that were calculated for comparison, and need not be a working process.", "equation": "O–V(NMe₂)₃* → O–V(NMe₂)(NMeCH₂)* + HNMe₂", "notation": "A star marks what is bound to the surface. The atoms before a grafted atom count the surface's hydrogens that its ligands have taken, and it may be bonded to more. NMe₂ is dimethylamido.", "surface": "α-cristobalite SiO₂(101) with 4.9 single silanols per nm², carrying the product of O–H* + V(NMe₂)₄ → O–V(NMe₂)₃* + HNMe₂. Its V atom is bonded to one O of the face's own", "molecules": ["V(NMe₂)₄, tetrakis(dimethylamido)vanadium", "HNMe₂, dimethylamine"], "series": [{"series": "on α-cristobalite SiO₂(101) with 4.9 single silanols per nm²: first M(NMe₂)₄ binds at O–H and loses NMe₂ as HNMe₂; and in this step one grafted NMe₂ takes a hydrogen from another and leaves as HNMe₂", "what_changes": "the central atom M", "here": "V"}, {"series": "on α-cristobalite SiO₂(101) with 4.9 single silanols per nm²: first VL₄ binds at O–H and loses L as HL; and in this step one grafted L takes a hydrogen from another and leaves as HL", "what_changes": "the ligand L", "here": "NMe₂"}], "method": {"slab": "The slab was cut from the bulk crystal, with two sheets of tetrahedra. Its lowest layers are held at the bulk's places, and their cut bonds are capped with H. Its top was annealed with the learned potential PET-MAD-S 1.6, and r²SCAN+rVV10 then chose among several forms. The cell has r²SCAN+rVV10's own lattice constants. For this record DFT relaxed all but the 40 held atoms of the slab's 139 (VSi₃₂C₆H₃₃N₃O₆₄), in a periodic cell of 12.86 by 12.86 Å at 99° (1.63 nm²) that is 25 Å high.", "dft": "Plane-wave PAW DFT in our DFT code, with a cutoff of 540 eV (around which the plane waves fade out), the Γ point alone, Gaussian smearing of 0.01 eV and a dipole correction. Each gas is one molecule in a box, at the same cutoff. Structures were converged on r²SCAN+rVV10's own forces, to 0.03 eV/Å unless a doubt says otherwise, by our optimiser, in which a learned potential only chooses the next point. Each energy is then a single point with a search for lower electronic states, magnetic ones included. The values in HSE06-D3(BJ), rev-vdW-DF2, RPBE and ωB97M-V are such single points on r²SCAN+rVV10's structures, and not those methods' own minima or saddles. RPBE has no dispersion term, so can put a state that dispersion binds, as it does a large adsorbed molecule, far too high. The values on a finer k-mesh are single points on the same structures. VASP 6.6.1 repeated r²SCAN+rVV10's single points, with its own PAW datasets and a cutoff of 600 eV.", "search": "Paths were searched with the potential PET-MAD (PET-MAD-S 1.6, learned from r²SCAN without spin), with D3(BJ) added. From 6 choices of reacting atoms it relaxed 224 poses with the bonds half made, tried to climb from 32 of them to saddles, and drove the bonds from 20 other starts, and found 52 paths, repeats included. A second learned potential made 162 further searches for saddles. 6 of the lowest paths were then tried in DFT. The record gives one that runs downhill from the gas if there is one, and otherwise the lowest, preferring those without side reactions. Each saddle has a negative curvature in DFT, and was followed down on both sides. A lower path, or another reaction altogether, may exist.", "clusters": "A value “on a cluster” is the slab's in ωB97M-V, plus the named method's less ωB97M-V's on C3H17N3O2SiV, which is cut from each structure around the reacting atoms, with H on its 7 cut bonds. A gas is its own cluster. Those runs are our DFT code's, all-electron and scalar-relativistic, with the functionals in x2c-TZVPPall with added diffuse functions, and with no counterpoise correction. CCSD(T) is on restricted Hartree–Fock orbitals, with a frozen core and frozen natural orbitals, in x2c-TZVPPall, and MP2 adds the step to x2c-QZVPPall with diffuse functions, without extrapolating. Whatever the cluster leaves out, such as most of a molecule's binding by dispersion, stays the hybrid's. As a test of the cut, the change from r²SCAN+rVV10 to ωB97M-V in the barrier differs by 0.03 eV between cluster and slab, or 2% of that value.", "zero_point_terms": "They are harmonic, from the vibrations of 17 atoms at and around the reacting bonds, with all the others held. Each is for r²SCAN+rVV10's own states, and needn't suit a method whose value is between others."}, "known_errors": ["This sort of step hasn't been checked against measurements. Where 17 of our saddles' energies from the gas were set against experiments, mostly for small molecules on silicon and metals, r²SCAN+rVV10 was off by 0.38 eV on average (70% of their mean size), and too low in 16. On the same structures the error was 0.30 eV (55%) in rev-vdW-DF2, 0.28 eV (51%) in RPBE.", "In 97 random steps of this kind, searched with one potential, a second search with twice the tries found a path more than 0.1 eV lower, or one with no barrier, in 16, where barriers averaged 0.9 eV. Three slower ones hadn't ended, and neither search can find a mechanism that wasn't among its routes.", "On our structures, mostly of non-metals, VASP's single points repeated 133 of r²SCAN+rVV10's barriers to 0.008 eV on average (1% of their mean size), and 159 reaction energies to 0.012 eV (1%). A finer k-mesh moved such values by under 0.01 eV on average (under 1%), and by 0.17 eV at most.", "Energies are electronic ones, extrapolated to no smearing, with no zero-point, thermal or entropy terms and no spin–orbit coupling. They hold for this slab and coverage, and the slab's size wasn't varied for this case."], "reacting_bonds": {"site_and_mechanism": "from a CH₃ bonded to one N", "bonds_to_form": ["H137–N114", "V112–C133"], "bonds_to_break": ["C133–H137"], "bonds_free_to_break_or_stay": ["V112–N114"]}, "outcome": "One saddle was found on the path. The path's largest rise is from the surface before the step to the products apart.", "values": [{"quantity": "barrier", "definition": "The energy of the saddle less that of the surface before the step.", "eV": {"r²SCAN+rVV10": 1.66, "CCSD(T) on a cluster": 1.8, "HSE06-D3(BJ)": 1.7, "rev-vdW-DF2": 1.61, "RPBE": 1.76, "ωB97M-V": 1.8, "r²SCAN+rVV10 on a finer k-mesh": 1.66, "r²SCAN+rVV10 in VASP": 1.65}, "agreement": "The slab's 4 methods with dispersion span 0.19 eV, or 11% of r²SCAN+rVV10's value.", "zero_point_term_to_add_eV": {"r²SCAN+rVV10": -0.13}}, {"quantity": "reverse barrier", "definition": "The energy of the saddle less that of the path's end.", "eV": {"r²SCAN+rVV10": 0.93, "CCSD(T) on a cluster": 1.21, "HSE06-D3(BJ)": 1.03, "rev-vdW-DF2": 0.83, "RPBE": 0.76, "ωB97M-V": 1.28, "r²SCAN+rVV10 on a finer k-mesh": 0.93, "r²SCAN+rVV10 in VASP": 0.92}, "agreement": "The slab's 4 methods with dispersion span 0.45 eV, or 48% of r²SCAN+rVV10's value.", "zero_point_term_to_add_eV": {"r²SCAN+rVV10": -0.18}}, {"quantity": "largest rise", "definition": "Each method's own largest rise from one state to a later one, between the reactants and the products, among the states that it calculated. In r²SCAN+rVV10 it's from the surface before the step to the products apart.", "eV": {"r²SCAN+rVV10": 1.69, "CCSD(T) on a cluster": 1.8, "HSE06-D3(BJ)": 1.7, "rev-vdW-DF2": 1.7, "RPBE": 1.76, "ωB97M-V": 1.8, "r²SCAN+rVV10 on a finer k-mesh": 1.69, "r²SCAN+rVV10 in VASP": 1.7}, "agreement": "The slab's 4 methods with dispersion span 0.11 eV, or 7% of r²SCAN+rVV10's value.", "zero_point_term_to_add_eV": {"r²SCAN+rVV10": -0.05}}, {"quantity": "reaction energy", "definition": "The energy of the products apart less that of the surface before the step. It's negative where the step releases energy. The surface after was relaxed from this path's end, and may not be in its lowest form.", "eV": {"r²SCAN+rVV10": 1.69, "CCSD(T) on a cluster": 1.57, "HSE06-D3(BJ)": 1.59, "rev-vdW-DF2": 1.7, "RPBE": 1.09, "ωB97M-V": 1.45, "r²SCAN+rVV10 on a finer k-mesh": 1.69, "r²SCAN+rVV10 in VASP": 1.7}, "agreement": "The slab's 4 methods with dispersion agree on the sign, and span 0.25 eV, or 15% of r²SCAN+rVV10's value. RPBE, without dispersion, has the same sign as r²SCAN+rVV10.", "zero_point_term_to_add_eV": {"r²SCAN+rVV10": -0.05}}, {"quantity": "reaction energy before anything leaves", "definition": "The energy of the path's end less that of the surface before the step.", "eV": {"r²SCAN+rVV10": 0.73, "CCSD(T) on a cluster": 0.59, "HSE06-D3(BJ)": 0.67, "rev-vdW-DF2": 0.78, "RPBE": 1.0, "ωB97M-V": 0.52, "r²SCAN+rVV10 on a finer k-mesh": 0.73, "r²SCAN+rVV10 in VASP": 0.73}, "agreement": "The slab's 4 methods with dispersion agree on the sign, and span 0.26 eV, or 36% of r²SCAN+rVV10's value. RPBE, without dispersion, has the same sign as r²SCAN+rVV10.", "zero_point_term_to_add_eV": {"r²SCAN+rVV10": 0.05}}, {"quantity": "desorption energy of what leaves", "definition": "The energy of the products apart less that of the path's end. It includes the surface's relaxation afterwards, and no barrier to it was searched for.", "eV": {"r²SCAN+rVV10": 0.96, "CCSD(T) on a cluster": 0.98, "HSE06-D3(BJ)": 0.92, "rev-vdW-DF2": 0.92, "RPBE": 0.09, "ωB97M-V": 0.93, "r²SCAN+rVV10 on a finer k-mesh": 0.96, "r²SCAN+rVV10 in VASP": 0.97}, "agreement": "The slab's 4 methods with dispersion agree on the sign, and span 0.04 eV, or 4% of r²SCAN+rVV10's value. RPBE, without dispersion, has the same sign as r²SCAN+rVV10.", "zero_point_term_to_add_eV": {"r²SCAN+rVV10": -0.1}}], "rate_constants": {"about": "log₁₀ of rates in s⁻¹ over one saddle at one site, by harmonic transition-state theory. Each takes its method's energies, and r²SCAN+rVV10's quantum vibrations of the atoms that the zero-point terms cover, with those under 50 cm⁻¹ raised to that. The spread is that of the methods with dispersion. It isn't the whole error, since tunnelling, other paths, anharmonic motion and the other atoms' entropy are left out. None is given where a barrier is too low for the theory, or from a molecule that the method binds by under 3kT. They haven't been checked against measurements, and aren't rates of growth or etching.", "tables": [{"of": "From the surface before the step over the saddle.", "rates": [{"celsius": 100, "log10_per_second": {"r²SCAN+rVV10": -8.1, "CCSD(T) on a cluster": -10.1, "HSE06-D3(BJ)": -8.7, "rev-vdW-DF2": -7.5, "RPBE": -9.5, "ωB97M-V": -10.0}, "spread_in_decades": 2.6}, {"celsius": 200, "log10_per_second": {"r²SCAN+rVV10": -3.8, "CCSD(T) on a cluster": -5.3, "HSE06-D3(BJ)": -4.2, "rev-vdW-DF2": -3.3, "RPBE": -4.8, "ωB97M-V": -5.3}, "spread_in_decades": 2.0}, {"celsius": 300, "log10_per_second": {"r²SCAN+rVV10": -0.9, "CCSD(T) on a cluster": -2.2, "HSE06-D3(BJ)": -1.2, "rev-vdW-DF2": -0.5, "RPBE": -1.8, "ωB97M-V": -2.1}, "spread_in_decades": 1.7}, {"celsius": 400, "log10_per_second": {"r²SCAN+rVV10": 1.1, "CCSD(T) on a cluster": 0.0, "HSE06-D3(BJ)": 0.8, "rev-vdW-DF2": 1.5, "RPBE": 0.4, "ωB97M-V": 0.1}, "spread_in_decades": 1.5}]}, {"of": "Backwards from the path's end over the saddle. The molecule can desorb instead, so this doesn't rank gases by how readily they react.", "rates": [{"celsius": 100, "log10_per_second": {"r²SCAN+rVV10": 2.9, "CCSD(T) on a cluster": -1.0, "HSE06-D3(BJ)": 1.5, "rev-vdW-DF2": 4.2, "RPBE": null, "ωB97M-V": -1.9}, "spread_in_decades": 6.1}, {"celsius": 200, "log10_per_second": {"r²SCAN+rVV10": 5.1, "CCSD(T) on a cluster": 2.1, "HSE06-D3(BJ)": 4.0, "rev-vdW-DF2": 6.1, "RPBE": null, "ωB97M-V": 1.3}, "spread_in_decades": 4.8}, {"celsius": 300, "log10_per_second": {"r²SCAN+rVV10": 6.6, "CCSD(T) on a cluster": 4.0, "HSE06-D3(BJ)": 5.7, "rev-vdW-DF2": 7.4, "RPBE": null, "ωB97M-V": 3.4}, "spread_in_decades": 4.0}, {"celsius": 400, "log10_per_second": {"r²SCAN+rVV10": 7.6, "CCSD(T) on a cluster": 5.4, "HSE06-D3(BJ)": 6.8, "rev-vdW-DF2": 8.3, "RPBE": null, "ωB97M-V": 4.9}, "spread_in_decades": 3.4}]}]}, "notes": ["A separate search over sites and conformers found no product of this equation alone that lies more than 0.05 eV below this path's."], "states": {"about": "All of these are r²SCAN+rVV10's, unless a key names another method. An atom's number is its place in the cell, and a bonded neighbour is any atom within about 1.3 times the sum of the covalent radii, which at a saddle can be a mere contact. Energies count from the surface before the step, with any arriving gas far away. An imaginary wavenumber is from DFT's curvature along a direction that the optimiser's model gave, so its size is a lower limit. Stiff vibrations are the harmonic ones above 1300 cm⁻¹, of the atoms around the reacting bonds alone. Atoms' moments are Hirshfeld's. A slab's gap and edges are those of the whole thin slab at its k-points, surface states and underside included, so they aren't the material's own. Where a molecule has no bound empty level, its LUMO is a state of its box. The dipole is the whole cell's, and is positive where its positive end is on top.", "in_order": [{"state": "the surface before the step", "is": "a minimum", "energy_eV": 0.0, "lengths_Å": {"H137–N114": 3.02, "V112–C133": 2.98, "C133–H137": 1.09, "V112–N114": 1.83}, "bonded_neighbours_Å": {"V112": "O98 1.82, N114 1.83, N123 1.84, N132 1.90", "N114": "C113 1.45, C115 1.45, V112 1.83", "C133": "H137 1.09, H138 1.10, H139 1.10, N132 1.45", "H137": "C133 1.09"}, "bader_charges_e": {"V112": 1.95, "N114": -1.15, "C133": 0.38, "H137": 0.0}, "moments_muB": {"cell": 1.0, "V112": 1.02}, "gap_eV": {"r²SCAN+rVV10": 2.07, "HSE06-D3(BJ)": 3.86}, "band_edges_from_the_vacuum_eV": {"r²SCAN+rVV10": {"highest_filled": -4.32, "lowest_empty": -2.26}, "HSE06-D3(BJ)": {"highest_filled": -5.67, "lowest_empty": -1.81}}, "dipole_e_Å": 0.54}, {"state": "the path's start", "is": "a minimum", "energy_eV": 0.0, "lengths_Å": {"H137–N114": 3.02, "V112–C133": 2.98, "C133–H137": 1.09, "V112–N114": 1.84}}, {"state": "the saddle", "is": "a saddle", "energy_eV": 1.66, "lengths_Å": {"H137–N114": 1.33, "V112–C133": 2.19, "C133–H137": 1.44, "V112–N114": 2.01}, "angles_deg": {"C133–H137–N114": 149, "V112–N114–H137": 65, "H137–C133–V112": 58, "N114–V112–C133": 79}, "imaginary_wavenumber_per_cm": 1430, "bonded_neighbours_Å": {"V112": "N123 1.83, N132 1.91, N114 2.01, O98 1.83, H137 1.88, C133 2.19", "N114": "H137 1.33, C115 1.45, C113 1.45, V112 2.01", "C133": "H139 1.09, H138 1.10, N132 1.44, V112 2.19", "H137": "N114 1.33, V112 1.88"}, "bader_charges_e": {"V112": 1.9, "N114": -1.19, "C133": 0.04, "H137": 0.33}, "moments_muB": {"cell": 1.0, "V112": 1.02}, "gap_eV": {"r²SCAN+rVV10": 1.53, "HSE06-D3(BJ)": 3.39}, "dipole_e_Å": 0.6}, {"state": "the path's end", "is": "a minimum", "energy_eV": 0.73, "lengths_Å": {"H137–N114": 1.02, "V112–C133": 2.08, "C133–H137": 2.75, "V112–N114": 2.12}, "bonded_neighbours_Å": {"V112": "N123 1.84, N132 1.93, N114 2.12, O98 1.88, C133 2.08", "N114": "H137 1.02, C115 1.48, C113 1.48, V112 2.12", "C133": "H138 1.09, H139 1.09, N132 1.41, V112 2.08", "H137": "N114 1.02"}, "bader_charges_e": {"V112": 1.85, "N114": -1.08, "C133": 0.1, "H137": 0.38}, "moments_muB": {"cell": 1.0, "V112": 1.03}, "gap_eV": {"r²SCAN+rVV10": 1.66, "HSE06-D3(BJ)": 3.61}, "dipole_e_Å": 0.68}, {"state": "the surface after the step", "is": "a minimum", "lengths_Å": {"V112–C133": 2.02}, "stiff_vibrations_per_cm": [1473, 3011, 3093], "bonded_neighbours_Å": {"V112": "O98 1.84, O104 2.19, N123 1.86, N132 1.92, C133 2.02", "C133": "H138 1.09, H139 1.09, N132 1.41, V112 2.02"}, "bader_charges_e": {"V112": 1.84, "C133": 0.13}, "moments_muB": {"cell": 1.0, "V112": 1.05}, "gap_eV": {"r²SCAN+rVV10": 1.84, "HSE06-D3(BJ)": 3.7}, "band_edges_from_the_vacuum_eV": {"r²SCAN+rVV10": {"highest_filled": -4.29, "lowest_empty": -2.45}, "HSE06-D3(BJ)": {"highest_filled": -5.47, "lowest_empty": -1.77}}, "dipole_e_Å": 0.24, "other_bonds_since_the_reactants": "O104–V112 formed"}, {"state": "the leaving gas", "is": "a molecule of C₂H₇N", "lengths_Å": {"H137–N114": 1.01}, "bonded_neighbours_Å": {"N114": "H137 1.01, C115 1.45, C113 1.45", "H137": "N114 1.01"}, "bader_charges_e": {"N114": -1.03, "H137": 0.34}, "homo_lumo_gap_eV": {"r²SCAN+rVV10": 5.15, "HSE06-D3(BJ)": 5.61}}]}, "structures": {"about": "Positions in Å of the reacting groups and the atoms that hold them, with the vacuum along +z. The slab is periodic in its plane, so two bonded atoms may be printed a cell apart. The minima and saddles are r²SCAN+rVV10's.", "the path's start": "O98 1.26 11.28 13.82; V112 0.96 11.39 15.61; C113 -1.84 12.03 15.87; N114 -0.80 11.03 16.01; C115 -1.34 9.70 16.18; H116 -2.43 12.11 16.80; H117 -2.54 11.78 15.06; H118 -1.42 13.01 15.66; H119 -0.54 8.97 16.27; H120 -1.98 9.42 15.34; H121 -1.96 9.65 17.09; N123 1.85 10.12 16.60; N132 1.50 13.12 16.19; C133 0.90 13.85 17.30; H137 -0.17 13.66 17.36; H138 1.05 14.93 17.16; H139 1.36 13.57 18.26", "the saddle": "O98 1.31 11.30 13.82; V112 1.55 11.53 15.62; C113 -1.18 12.20 16.05; N114 -0.19 11.30 16.60; C115 -0.69 9.98 16.91; H116 -2.04 12.31 16.73; H117 -1.56 11.85 15.08; H118 -0.75 13.19 15.90; H119 0.07 9.40 17.44; H120 -0.99 9.42 16.01; H121 -1.58 10.05 17.55; N123 2.51 10.09 16.21; N132 2.20 13.31 15.84; C133 1.74 13.06 17.18; H137 0.72 12.04 17.23; H138 1.03 13.81 17.55; H139 2.54 12.89 17.90", "the path's end": "O98 1.32 11.28 13.83; V112 1.64 11.49 15.67; C113 -1.21 12.09 15.68; N114 -0.34 11.04 16.26; C115 -0.85 9.70 15.89; H116 -2.25 11.95 15.97; H117 -1.13 12.04 14.60; H118 -0.87 13.07 16.01; H119 -0.29 8.94 16.43; H120 -0.72 9.55 14.81; H121 -1.91 9.61 16.12; N123 2.67 10.09 16.27; N132 2.16 13.34 15.84; C133 1.65 12.99 17.11; H137 -0.36 11.13 17.27; H138 0.74 13.51 17.43; H139 2.39 12.89 17.91"}, "run_times": ["search for the lowest product with the learned potential PET-MAD and D3(BJ), 2 runs (139 to 149 atoms): 656 to 901 s each on 16 vCPUs (AMD EPYC).", "first guesses at the step's saddles with the learned potential PET-MAD and D3(BJ), 2 runs (139 to 149 atoms): 561 to 775 s each on 16 vCPUs (AMD EPYC, Intel Xeon).", "relaxations with a learned potential, and not DFT, 2 runs (129 to 139 atoms): 22 to 61 s each on one shared H100.", "checks of the proposed structures with the learned potential PET-MAD and D3(BJ), 3 runs (139 to 149 atoms): 125 to 466 s each on 8 vCPUs (AMD EPYC, Intel Xeon).", "r²SCAN+rVV10 relaxation in our DFT code, with the learned potential PET-MAD choosing the steps, 11 runs (112 to 139 atoms): 32 to 700 s each on 16 vCPUs (AMD EPYC, Intel Xeon).", "r²SCAN+rVV10 single point in our DFT code, with a search for lower electronic states, 15 runs (112 to 139 atoms): 43 to 417 s each on 16 vCPUs (AMD EPYC, Intel Xeon).", "r²SCAN+rVV10 relaxation of a molecule in our DFT code, with the learned potential PET-MAD choosing the steps (37 atoms): 138 s on 16 vCPUs (AMD EPYC).", "r²SCAN+rVV10 single point of a molecule in our DFT code, with a search for lower electronic states (37 atoms): 164 s on 16 vCPUs (Intel Xeon).", "search for the step's paths with the learned potential PET-MAD and D3(BJ) (139 atoms): 2,080 s on 16 vCPUs (Intel Xeon).", "searches for saddles and their ends with a learned potential, and not DFT, 3 runs (139 atoms): 27 to 105 s each on one shared H100.", "r²SCAN+rVV10 search for saddles and their ends in our DFT code, with the learned potential PET-MAD choosing the steps (139 atoms): 6,837 s on 16 vCPUs (Intel Xeon).", "r²SCAN+rVV10 relaxation of a molecule in our DFT code, with the learned potential PET-MAD choosing the steps, 2 runs (10 atoms): 19 to 26 s each on 8 vCPUs (AMD EPYC).", "r²SCAN+rVV10 single point of a molecule in our DFT code, with a search for lower electronic states, 3 runs (10 atoms): 18 to 23 s each on 8 vCPUs (AMD EPYC).", "rev-vdW-DF2 single point of a molecule in our DFT code, with a search for lower electronic states (10 atoms): 33 s on 8 vCPUs (Intel Xeon).", "RPBE single point of a molecule in our DFT code, with a search for lower electronic states (10 atoms): 15 s on 8 vCPUs (AMD EPYC).", "HSE06-D3(BJ) single point of a molecule in our DFT code, with a search for lower electronic states (10 atoms): 33 s on 8 vCPUs (AMD EPYC).", "ωB97M-V single point of a molecule in our DFT code, with a search for lower electronic states (10 atoms): 94 s on 8 vCPUs (AMD EPYC).", "rev-vdW-DF2 single point in our DFT code, with a search for lower electronic states (139 atoms): 82 s on 16 vCPUs (AMD EPYC).", "RPBE single point in our DFT code, with a search for lower electronic states (139 atoms): 161 s on 16 vCPUs (Intel Xeon).", "HSE06-D3(BJ) single point in our DFT code, with a search for lower electronic states (139 atoms): 19 s on one H100.", "ωB97M-V single point in our DFT code, with a search for lower electronic states (139 atoms): 45 s on one H100.", "rev-vdW-DF2 single points on 3 structures in our DFT code, with a search for lower electronic states (139 atoms): 139 s on 16 vCPUs (AMD EPYC).", "RPBE single points on 3 structures in our DFT code, with a search for lower electronic states (139 atoms): 206 s on 16 vCPUs (AMD EPYC).", "HSE06-D3(BJ) single points on 3 structures in our DFT code, with a search for lower electronic states (139 atoms): 45 s on one H100.", "ωB97M-V single points on 3 structures in our DFT code, with a search for lower electronic states (139 atoms): 128 s on one H100.", "r²SCAN+rVV10 single points on 3 structures in our DFT code, with a search for lower electronic states (139 atoms): 547 s on 16 vCPUs (AMD EPYC).", "r²SCAN+rVV10 force constants by finite differences in our DFT code, 4 runs (129 to 139 atoms): 623 to 4,020 s each on 16 vCPUs (AMD EPYC, Intel Xeon).", "r²SCAN+rVV10 force constants by finite differences in our DFT code (10 atoms): 294 s on 8 vCPUs (AMD EPYC 9755).", "single points of a molecule or a capped cluster in HSE06-D3(BJ), ωB97M-V, r²SCAN+rVV10, in a triple-zeta basis, in our DFT code, 5 runs (10 to 27 atoms): 8 to 511 s each on 8 vCPUs (AMD EPYC, AMD EPYC 9755, Intel Xeon).", "CCSD(T) of a molecule or a capped cluster in a triple-zeta basis, with MP2 in a quadruple-zeta one, in our DFT code, 3 runs (27 atoms): 743 to 1,598 s each on 32 vCPUs (AMD EPYC).", "CCSD(T) of a molecule or a capped cluster in a triple-zeta basis, with MP2 in a quadruple-zeta one, in our DFT code (17 atoms): 586 s on 16 vCPUs (Intel Xeon 6975P-C).", "CCSD(T) of a molecule or a capped cluster in a triple-zeta basis, with MP2 in a quadruple-zeta one, in our DFT code (10 atoms): 21 s on 8 vCPUs (AMD EPYC)."]}